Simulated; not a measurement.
{"formula": "Ca2Au3Al5", "space_group": "Cmc2_1", "property": "Mössbauer parameters", "of": {"nucleus": "197Au"}, "method": {"name": "r²SCAN", "program": "dft", "known_error": "Those of linear gold(I) were 11 to 38% too small, and those of square-planar gold(III) up to 1.9 mm/s off, most of all where the measured one is near zero."}, "notes": ["Spin–orbit coupling is left out, which can move the gradients at and beside Au. In our tests it moved some heavy elements' by next to nothing, and Bi's in Bi₂Se₃ by over half.", "The line was fitted to shifts from −1.47 to +2.45 mm/s, so one outside that range may be further off."], "caution": "The crystal's structure or ground state is in some doubt; see the notes after the results.", "structure": {"cell": {"a": 4.385, "b": 25.324, "c": 6.927}, "sites": [["Ca", "4a", 0, 0.0168, 0], ["Ca", "4a", 0, 0.3243, 0.038], ["Au", "4a", 0, 0.1089, 0.7447], ["Au", "4a", 0, 0.2732, 0.5554], ["Au", "4a", 0, 0.4483, 0.7852], ["Al", "4a", 0, 0.103, 0.3486], ["Al", "4a", 0, 0.2071, 0.8534], ["Al", "4a", 0, 0.2092, 0.251], ["Al", "4a", 0, 0.3759, 0.4994], ["Al", "4a", 0, 0.4454, 0.1735]], "relaxed_in": "r²SCAN", "starting_structure": "a calculated one from the Alexandria database"}, "values": {"sites": {"Au1": {"isomer_shift_mm_per_s": null, "quadrupole_splitting_mm_per_s": 2.68, "Vzz_1e21_V_per_m2": 25.3, "asymmetry": 0.02, "Vzz_axis": "at 88° to its shortest bond (to Al)"}, "Au2": {"isomer_shift_mm_per_s": null, "quadrupole_splitting_mm_per_s": -0.69, "Vzz_1e21_V_per_m2": -6.53, "asymmetry": 0.09, "Vzz_axis": "along a"}, "Au3": {"isomer_shift_mm_per_s": null, "quadrupole_splitting_mm_per_s": 1.27, "Vzz_1e21_V_per_m2": 12.0, "asymmetry": 0.05, "Vzz_axis": "towards a neighbouring Al"}}}, "ground_state": {"method": "r²SCAN", "program": "dft", "energy_above_hull_meV_per_atom": 39, "magnetic_order": "none"}, "notes_on_the_results": {"notes": ["The parameters are for atoms at rest. Velocities are for the γ ray of 77.3 keV. The splitting has the sign of eQVzz, for the ground level's tabulated quadrupole moment Q of +547 mb (Stone, IAEA, INDC(NDS)-0833, 2021). A site's number counts its element's sites in the structure's order.", "At Au1 the isomer shift comes out as +5.30 mm/s.", "At Au2 the isomer shift comes out as +4.82 mm/s.", "At Au3 the isomer shift comes out as +5.11 mm/s.", "By Löwdin's projections in the DFT code, Au1's d orbitals hold 9.55 electrons, and dxy + dx²−y² − (dxz + dyz)/2 − dz² is −0.04, with z along the axis of Vzz; Au2's d orbitals hold 9.51 electrons, and dxy + dx²−y² − (dxz + dyz)/2 − dz² is +0.03, with z along the axis of Vzz; Au3's d orbitals hold 9.56 electrons, and dxy + dx²−y² − (dxz + dyz)/2 − dz² is 0.00, with z along the axis of Vzz. These counts move charge from anions to cations, so they compare only between sites with like neighbours, and to about 0.03 electron. A positive imbalance makes Vzz more positive, but uneven p orbitals, which aren't counted, often outweigh it.", "The isomer shift is against a source in Pt, from the density at the nucleus by a straight line that is fitted to the measured shifts of 12 sites. It misses those by nearly a fifth of their range, so the shift isn't given as a value.", "The remaining notes are on the crystal's structure and ground state.", "Another structure of this formula, one built by analogy with a form of La₂Au₃Al₅, in space group Ibam, lies 22 meV per atom below the crystal."]}, "run_times": {"this_property": ["r²SCAN single point with electric field gradients (20 atoms, 560 k-points): 4.8 min on 4 vCPUs (Intel Xeon).", "r²SCAN single point with electric field gradients on a coarser k-mesh as a check (20 atoms, 288 k-points): 73 s on 4 vCPUs (Intel Xeon).", "r²SCAN single point (20 atoms, 288 k-points): 28 s on 16 vCPUs (AMD EPYC).", "Together these used 32 vCPU-minutes."]}}